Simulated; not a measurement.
{"formula": "Li8MnO6", "space_group": "R-3", "property": "magnetic ground state among collinear orders", "method": {"name": "r²SCAN+U (U = 1.7 eV on Mn)", "program": "dft", "known_error": "On oxides and halides with a U in our tests, it told rightly whether a magnet has a net moment or is an antiferromagnet in 158 of 184, missed measured ordered moments by 0.3 μB on average, and gave an order to 10 of 11 that really have none. Its competing phases and elements may have used any of our builds. Put on one zero, their energies agreed within 0.13 meV per atom in nine of ten, but about one magnetic run in fifty ended in another state."}, "notes": ["The moments are spins alone, and a site's is that within a sphere whose radius is about 0.4 of its atom's shortest bond.", "In our tests on oxides, the gap in r²SCAN with a U missed measured ones by 0.5 eV on average, and was about as often too wide as too narrow."], "caution": "Some of these results are doubtful; see the notes after them.", "structure": {"cell": {"a": 5.301, "c": 14.654}, "sites": [["Li", "6c", 0, 0, 0.341], ["Li", "18f", 0.0182, 0.3724, 0.8828], ["Mn", "3a", 0, 0, 0], ["O", "18f", 0.0117, 0.3064, 0.0772]], "relaxed_in": "r²SCAN+U (U = 1.7 eV on Mn)", "starting_structure": "a calculated one from the Materials Project"}, "values": {"magnetic_order": "ferromagnetic", "kind_of_order_is_decided_in_this_method": false, "net_moment_μB_per_formula_unit": 3.0, "magnetisation_T": 0.29, "site_moments_μB": {"Mn": 2.7}, "list_of_orders": [{"order": "parallel spins", "energy_meV_per_magnetic_atom": 0}, {"order": "spins opposed in 2/3 of the Mn–Mn pairs at 5.30 Å and 1/3 at 5.76 Å", "energy_meV_per_magnetic_atom": 0.1}, {"order": "spins opposed in 2/3 of the Mn–Mn pairs at 5.30 Å and 2/3 at 5.76 Å", "energy_meV_per_magnetic_atom": 0.3}, {"order": "spins opposed in none of the Mn–Mn pairs at 5.30 Å and all at 5.76 Å", "energy_meV_per_magnetic_atom": 1.2}]}, "ground_state": {"method": "r²SCAN+U", "program": "dft", "energy_above_hull_meV_per_atom": 30}, "notes_on_the_results": {"notes": ["By their coarse meshes of k-points, the list's energies can be several meV off.", "The magnetic order is undecided, since the lowest states are too close to rank with confidence. One of them has opposed spins and no net moment, and the values are for another.", "This is the lowest state found from five collinear starts. The list's distances and energies, per Mn, are from rougher runs with fewer k-points, on the structure relaxed from parallel spins. With the full k-points, and relaxed only where that promised a gain, the best other state lies 0.1 meV per Mn higher. The gap depends on the order: in r²SCAN+U and on the same k-points, another state, with opposed spins and no net moment, has a gap that is 0.08 eV wider. The list leaves out the state without moments, which lies at +3376."]}}